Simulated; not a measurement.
{"formula": "Ti2ON", "space_group": "P4/mmm", "property": "surface energy and work function", "of": {"face": "(0 0 1)", "terminations": ["TiO, with TiN at 2.12 Å beneath it as cut", "TiN, with TiO at 2.12 Å beneath it as cut"]}, "method": {"name": "r²SCAN on a slab", "program": "dft", "known_error": "In our r²SCAN tests on four faces of Fe and Ni, work functions were 0.25 to 1.0 eV too low, and Fe's mean surface energy matched measurement; other magnets' are untested."}, "notes": ["The slab was started in the crystal's magnetic order, and no other was tried at the face.", "The surface stress is rough: in our test on one face of a metal, it went from 0.8 to 1.9 N/m with the mesh and the thickness.", "The moments are sizes, for each element's outermost atoms, however deep those lie. Each is within a sphere whose radius is about 0.4 of its atom's shortest bond, so a change in that bond at the face changes the value by that alone.", "The cut breaks 11.1 Ti–N (2.12 Å) and 11.1 Ti–O (2.12 Å) bonds per nm², for the two new faces together.", "The slab's two sides differ, so its energy and stress are their means, and any pair of numbers is in the order of the terminations.", "The slab is bare and stoichiometric. A learned potential (PET-OMat) chose its cut and starting positions, from which r²SCAN relaxed it, with its middle held. A reconstruction may have been missed, and no other thickness was tried."], "caution": "The crystal's structure or ground state is in some doubt; see the notes after the results.", "structure": {"cell": {"a": 3, "c": 4.247}, "sites": [["Ti", "1a", 0, 0, 0], ["Ti", "1d", 0.5, 0.5, 0.5], ["O", "1b", 0, 0, 0.5], ["N", "1c", 0.5, 0.5, 0]], "relaxed_in": "r²SCAN", "starting_structure": "an ordered model of a disordered alloy, made by putting other elements into a structure from the Materials Project or the Crystallography Open Database and relaxing it with the learned potential PET-OMat", "slab": {"atoms": 24, "thickness_A": 12.7, "surface_cell": {"a": 3.0, "b": 6.0, "gamma": 90.0}}}, "values": {"mean_surface_energy_J_per_m2": 1.29, "work_function_eV": [1.86, 2.71], "mean_tensile_surface_stress_averaged_over_directions_N_per_m": 5.5, "outer_atoms_move_out_from_slab_middle_A": [{"Ti": -0.17, "O": 0.17}, {"Ti": -0.08, "N": 0.1}], "moment_within_spheres_of_topmost_atoms_μB": [{"Ti": 0.07}, {"Ti": 0.0}], "their_moment_within_spheres_in_the_crystal_μB": [{"Ti": 0.33}, {"Ti": 0.0}]}, "ground_state": {"method": "r²SCAN", "program": "dft", "energy_above_hull_meV_per_atom": 130, "magnetic_order": "antiferromagnetic", "kind_of_order_is_decided_in_this_method": false}, "notes_on_the_results": {"notes": ["The remaining notes are on the crystal's structure and ground state.", "The magnetic order is undecided, since the lowest states are too close to rank with confidence. Only some starts reach its moments, and DFT often gives such a metal moments that the real one lacks, so this one's may not be real."]}, "run_times": {"this_property": ["The learned potential PET-OMat, first guess at the structure, which DFT may not use (8 atoms): 7 s on 4 vCPUs (Intel Xeon).", "The learned potential PET-OMat, screening and relaxations of candidate slabs, 3 runs (at most 96 atoms): from 26 s (1 face) to 2.5 min (12 faces) on 16 vCPUs (AMD EPYC), summing to 3.5 min.", "r²SCAN relaxation in a fixed cell, 3 runs (spin-polarised, cell with vacuum): from 38 s (40 atoms, 36 k-points, 5 steps) to 2.3 min (32 atoms, 49 k-points, 7 steps) on 16 vCPUs (AMD EPYC), summing to 3.8 min.", "r²SCAN single point, 6 runs (spin-polarised): from 11 s (8 atoms, 2,662 k-points) to 96 s (32 atoms, 121 k-points, cell with vacuum) on 16 vCPUs (AMD EPYC), summing to 4.2 min.", "Together these used 3.1 vCPU-hours.", "These runs were for 3 cuts of its faces together."]}}